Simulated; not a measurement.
{"formula": "Ba2Ir3O10", "space_group": "C2/m", "property": "altermagnetism and spin splitting", "method": {"name": "r²SCAN", "program": "dft", "known_error": "Its classing of a given order agreed with a second analysis for all 137 antiferromagnets in our tests, so it is as sure as the calculated order and structure."}, "notes": ["These values belong to the calculated collinear order, which may well not be the real one, and another order would have others.", "The values leave out spin–orbit coupling.", "The remaining notes are on the crystal's structure and ground state.", "Without a U, r²SCAN can turn an insulating oxide or halide with moments into a metal.", "The magnetic orders were compared without spin–orbit coupling, which is strong on Ir, and can change which is lowest.", "r²SCAN can give a metal moments that are too large, or that the real one lacks, and can choose the wrong order."], "caution": "The crystal's structure or ground state is in some doubt; see the notes after the results.", "structure": {"cell": {"a": 18.256, "b": 6.082, "c": 7.629, "beta": 112.65}, "sites": [["Ba", "4i", 0.114, 0, 0.7195], ["Ba", "4i", 0.2154, 0, 0.3035], ["Ir", "4g", 0, 0.2474, 0], ["Ir", "4i", 0.3226, 0, 0.9846], ["Ir", "4i", 0.4211, 0, 0.5332], ["O", "4e", 0.25, 0.25, 0], ["O", "4h", 0, 0.295, 0.5], ["O", "4i", 0.022, 0, 0.1752], ["O", "4i", 0.2707, 0, 0.7288], ["O", "4i", 0.3675, 0, 0.2613], ["O", "4i", 0.4754, 0, 0.816], ["O", "8j", 0.1087, 0.2555, 0.017], ["O", "8j", 0.1428, 0.2703, 0.4574]], "relaxed_in": "r²SCAN", "starting_structure": "a calculated one from the Alexandria database"}, "values": {"is_altermagnet": false, "largest_spin_moment_within_a_sphere_μB": 0.83}, "ground_state": {"method": "r²SCAN", "program": "dft", "energy_above_hull_meV_per_atom": 28, "magnetic_order": "antiferromagnetic"}, "notes_on_the_results": {"notes": ["In the calculated order, spins are opposed in all of the Ir3–Ir3 pairs at 3.11 Å and in all of the Ir2–Ir3 pairs at 3.87 Å. An element's sites are numbered as they come in the structure. The real crystal's pattern can be another.", "It isn't an altermagnet, since a translation takes one spin's atoms to the other's, which makes the two spins' bands the same at every k-point. None of the orders that were searched is one.", "The remaining notes are on the crystal's structure and ground state.", "In its magnetic order, a distortion shifts atoms by up to 0.01 Å, which is averaged out in the structure that is given.", "Spin–orbit coupling takes the ground state's density of states at the Fermi level from 0.17 to 0.29 per eV per atom."]}}